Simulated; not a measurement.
{"formula": "FeRh5Ga2", "space_group": "I4/mmm", "property": "magnetic moments under pressure", "method": {"name": "r²SCAN, from cells of slightly less and more volume with the shape and atoms relaxed, at 0 K", "program": "dft", "known_error": "In our tests of r²SCAN on three strongly magnetic metals, the net moment's fall with pressure was within 12% of the measured one in two of them, but three times too small in YFe₂, and in 29 crystals whose d ln m/d ln V was 1 or more, another meta-GGA found no magnetic order in half, and typically differed by a factor of two in the rest."}, "notes": ["The remaining notes are on the crystal's structure and ground state.", "r²SCAN puts the magnetic metals Cr, Fe and Co too low in energy beside many of their compounds, so one that has been made can seem unstable, most of all where that element is among its competing phases.", "r²SCAN can give a metal moments that are too large, or that the real one lacks, and can choose the wrong order."], "caution": "The crystal's structure or ground state is in some doubt; see the notes after the results.", "structure": {"cell": {"a": 3.991, "c": 13.653}, "sites": [["Fe", "2a", 0, 0, 0], ["Rh", "2b", 0, 0, 0.5], ["Rh", "8g", 0, 0.5, 0.1311], ["Ga", "4e", 0, 0, 0.2491]], "relaxed_in": "r²SCAN", "starting_structure": "a calculated one from the Alexandria database"}, "values": {"log_moment_slope_with_log_volume": 0.71, "hydrostatic_bulk_modulus_GPa": 224}, "ground_state": {"method": "r²SCAN", "program": "dft", "energy_above_hull_meV_per_atom": 77, "magnetic_order": "ferromagnetic", "kind_of_order_is_decided_in_this_method": false}, "notes_on_the_results": {"notes": ["With 2% less and more volume (steps of 0.02 in ln V), and the shape and atoms relaxed, in the same magnetic order, the pressure changes by +4.71 and −4.26 GPa, which is a bulk modulus of 224 GPa. Each 1% of volume changes a by 0.35% and c by 0.30%.", "The integral of the spin density's size, which is 0.65 μB per atom, changes by −1.40% when squeezed and by +1.46% when stretched, so d ln m/d ln V is 0.71. The net moment changes by −0.059 and +0.061 μB per formula unit.", "The remaining notes are on the crystal's structure and ground state.", "The magnetic order is undecided, since the lowest states are too close to rank with confidence."]}, "run_times": {"this_property": ["r²SCAN relaxation in a fixed cell, 5 runs (8 atoms, 800 k-points, spin-polarised): from 8 s (1 step) to 19 s (3 steps) on 16 vCPUs, summing to 69 s."]}}